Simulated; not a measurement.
{"formula": "CdZnSe2", "space_group": "Cm", "property": "band gap", "method": {"name": "HSE06, without phonons or spin–orbit coupling, but for the values that name the coupling", "program": "dft", "known_error": "In our tests on 150 semiconductors to which it gave 1 to 4 eV, HSE06 missed the measured gap by 0.3 eV on average, and was up to about 1 eV too narrow in ionic ones."}, "notes": ["The change that spin–orbit coupling makes to the gap is from HSE06 made self-consistent with it.", "In our tests on 16 gaps under 4 eV, HSE06 with the coupling was 0.2 eV narrower than measured on average, and it can be 1 eV narrower in an ionic crystal."], "structure": {"cell": {"a": 13.726, "b": 4.123, "c": 7.23, "beta": 99.62}, "sites": [["Cd", "2a", 0, 0, 0], ["Cd", "2a", 0.2438, 0, 0.7335], ["Zn", "2a", 0.4926, 0, 0.484], ["Zn", "2a", 0.7485, 0, 0.2447], ["Se", "2a", 0.1949, 0, 0.0709], ["Se", "2a", 0.4381, 0, 0.7878], ["Se", "2a", 0.6731, 0, 0.5285], ["Se", "2a", 0.9295, 0, 0.3179]], "relaxed_in": "r²SCAN+rVV10", "starting_structure": "a calculated one from the Alexandria database"}, "values": {"band_gap_eV": 1.85, "gap_type": "direct", "valence_top_at": "Γ", "conduction_bottom_at": "Γ", "least_direct_gap_eV": 1.85, "band_gap_with_spin_orbit_eV": 1.73, "least_direct_gap_with_spin_orbit_eV": 1.73}, "measured": ["Measured on ZnCdSe2 (alloy, F-43m): band gap 2.1 eV (experimental value quoted from Adachi's 2009 compilation)."], "ground_state": {"method": "r²SCAN+rVV10", "program": "dft", "energy_above_hull_meV_per_atom": 10, "band_gap_eV": 1.31, "magnetic_order": "none"}, "notes_on_the_results": {"notes": ["The remaining notes are on the crystal's structure and ground state.", "Another structure of this formula, one built by analogy in space group I-42d, lies 5 meV per atom below the crystal."]}, "run_times": {"this_property": ["HSE06 single point with band energies, 2 runs (8 atoms, bands at 1 k-point): 20 s (36 k-points) and 39 s (80 k-points) on 16 vCPUs (AMD EPYC).", "r²SCAN+SOC single point with band energies (8 atoms, 36 k-points, with a search for the band edges over many further k-points): 16 s on 16 vCPUs (AMD EPYC).", "HSE06+SOC single point (8 atoms, 36 k-points): 72 s on 16 vCPUs (AMD EPYC).", "r²SCAN single point, 2 runs (8 atoms): 9 s (48 k-points) and 24 s (200 k-points) on 4 vCPUs (AMD EPYC).", "r²SCAN single point with band energies, 2 runs (8 atoms, 48 k-points): 8 s (bands at 5 k-points) and 26 s (bands at 108 k-points) on 4 vCPUs (AMD EPYC).", "Together these used 44 vCPU-minutes."]}}